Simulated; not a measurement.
{"formula": "KTlIn2I8", "space_group": "I-4m2", "property": "relaxed structure and formation energy", "method": {"name": "r²SCAN+rVV10", "program": "our DFT code"}, "notes": ["A learned potential took the relaxation's first steps, and DFT finished it. No distortion of lower symmetry was looked for, except any that an order of spins or orbitals brings, so the crystal may be unstable against one.", "The values with spin–orbit coupling rest on a further run, with no atom moved. All the others leave it out. In our tests on six compounds, our DFT code and VASP differed by 0.01 eV per atom on average in the coupling's effect on the formation energy.", "The hull is built from a list of measured and predicted phases of these elements, in the same method. Most of those were relaxed by a learned potential and then loosely by DFT, which in a few left the potential's cell as it was.", "Without spin–orbit coupling, which lowers free atoms of Tl, Pb, Bi and Po, the cohesive energy is too high.", "A label such as In1 counts that element's sites, in the structure's order.", "The formation energy is relative to bcc K, hcp Tl, fcc In and solid I₂.", "Our list of phases has no other structure of this formula, so none was compared.", "Without spin–orbit coupling, the gap in r²SCAN+rVV10 of a halide of Tl or Pb is typically about 10% too narrow.", "With spin–orbit coupling a gap in r²SCAN+rVV10 is usually too narrow, so it needn't be nearer the real one than the gap without."], "values": {"formation_energy_eV_per_atom": -0.778, "energy_above_hull_meV_per_atom": 55, "cohesive_energy_eV_per_atom": 2.46, "band_gap_eV": 2.7, "gap_is_direct": true, "least_direct_gap_eV": 2.7, "density_g_per_cm3": 4.22, "volume_Å3_per_atom": 48.82, "magnetic_order": "none", "formation_energy_with_spin_orbit_eV_per_atom": -0.754, "band_gap_with_spin_orbit_eV": 2.3, "least_direct_gap_with_spin_orbit_eV": 2.3, "dimensions_of_bonding": 3, "is_polar": false, "nearest_neighbours_Å": {"In–I": 2.73, "Tl–I": 3.51, "K–I": 3.53}, "neighbours": {"K": "8 I (4 at 3.53 and 4 at 3.68 Å)", "Tl": "8 I (4 at 3.51 and 4 at 3.65 Å) [distorted TlI₈ triangular dodecahedron]", "In1": "4 I at 2.73 Å [InI₄ tetrahedron, angles 104 to 112°]", "In2": "4 I at 2.73 Å [InI₄ tetrahedron, angles 103 to 113°]", "I1": "1 In at 2.73 Å, 1 Tl at 3.51 Å and 1 K at 3.68 Å", "I2": "1 In at 2.73 Å, 1 K at 3.53 Å and 1 Tl at 3.65 Å"}, "lowest_mixture_of_other_formulas": [{"formula": "KInI4", "space_group": "Pnna", "share_of_atoms": 0.5, "formation_energy_eV_per_atom": -1.0, "structure_is_by_analogy": true}, {"formula": "TlInI4", "space_group": "P2_1/c", "share_of_atoms": 0.5, "formation_energy_eV_per_atom": -0.666, "structure_is_by_analogy": true}], "energy_above_that_mixture_meV_per_atom": 55}, "structure": {"cell": {"a": 11.198, "c": 9.344}, "sites": [["K", "2a", 0, 0, 0], ["Tl", "2c", 0, 0.5, 0.25], ["In", "2b", 0, 0, 0.5], ["In", "2d", 0, 0.5, 0.75], ["I", "8i", 0.1919, 0, 0.6803], ["I", "8i", 0.3102, 0, 0.0674]], "relaxed_in": "r²SCAN+rVV10", "before_relaxation": {"source": "a calculated one from the Alexandria database", "space_group": "I-4m2", "cell": {"a": 11.915, "c": 9.261}, "sites": [["K", "2a", 0, 0, 0], ["Tl", "2c", 0, 0.5, 0.25], ["In", "2b", 0, 0, 0.5], ["In", "2d", 0, 0.5, 0.75], ["I", "8i", 0.1831, 0, 0.6835], ["I", "8i", 0.3188, 0, 0.0636]]}}, "notes_on_the_results": {"notes": ["Through its 8 I, Tl shares edges with 2 In, and corners with 4 In. Through its 4 I, In1 shares corners with 4 Tl. Through its 4 I, In2 shares edges with 2 Tl. That count leaves out K.", "No moments survive from a start with parallel spins.", "The band gap is direct, at the zone-boundary point k = (0.5, 0.5, 0.5). Here k is in the reciprocal axes of the conventional cell."], "on_the_method": {"known_error": "On compounds with a large volume per atom in our tests, it missed measured formation enthalpies by 0.06 eV per atom and volumes by 1.7% on average. Its competing phases and elements may have used any of our builds. Put on one zero, their energies agreed within 0.13 meV per atom in nine of ten, but about one magnetic run in fifty ended in another state."}}, "run_times": {"relaxation_and_ground_state": ["The learned potential PET-MAD, first guess at the structure, which DFT may not use (12 atoms): 11 s on 4 vCPUs (AMD EPYC).", "Our DFT code, r²SCAN+rVV10 single point, 2 runs (12 atoms, 3×3×3 k-mesh): 25 s and 39 s (spin-polarised) on 4 vCPUs (Intel Xeon).", "Our DFT code, r²SCAN+rVV10 relaxation, 2 runs (12 atoms): 8 s (4×4×4 k-mesh, 2 steps) and 13 s (3×3×3 k-mesh, 6 steps) on 16 vCPUs (Intel Xeon).", "Our DFT code, r²SCAN+rVV10 single point with band energies (12 atoms, 3×3×3 k-mesh, bands at 25 k-points): 17 s on 16 vCPUs (Intel Xeon).", "Our DFT code, r²SCAN+rVV10 single point with band energies (12 atoms, 3×3×3 k-mesh, bands at 13 k-points): 29 s on 4 vCPUs (Intel Xeon).", "Our DFT code, r²SCAN+rVV10+SOC single point with band energies, 2 runs (12 atoms, 3×3×3 k-mesh): 34 s (with a search for the band edges over many further k-points) and 44 s (bands at 8 k-points) on 16 vCPUs (Intel Xeon).", "Together these used 38 vCPU-minutes."]}}